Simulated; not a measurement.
{"formula": "CuSe2Br", "space_group": "P2_1/c", "property": "electric field gradients and quadrupole couplings", "method": {"name": "r²SCAN+rVV10", "program": "dft", "known_error": "In our tests on 74 crystals, 83 quadrupole couplings of various elements lay typically 10% from the measured ones, and within 25% four times in five, though small ones can be far off."}, "notes": ["The gradients are for atoms at rest. Vzz is the tensor's principal value of largest size. A coupling is the size of eQVzz/h, for the isotope's tabulated quadrupole moment Q (Stone, IAEA, INDC(NDS)-0833, 2021). A site's number counts its element's sites in the structure's order.", "The remaining notes are on the crystal's structure and ground state.", "r²SCAN+rVV10 puts Cu's and Ag's filled d levels too high, so such a compound's gap is typically 0.6 to 1.1 eV too narrow, and can close."], "structure": {"cell": {"a": 7.853, "b": 4.807, "c": 11.84, "beta": 116.46}, "sites": [["Cu", "4e", 0.1847, 0.1648, 0.2478], ["Se", "4e", 0.3002, -0.0008, 0.6543], ["Se", "4e", 0.4233, 0.6733, 0.8414], ["Br", "4e", 0.0999, 0.0855, 0.8928]], "relaxed_in": "r²SCAN+rVV10", "starting_structure": "a calculated one from the Materials Project"}, "values": {"sites": {"Cu": {"Vzz_1e21_V_per_m2": 3.46, "asymmetry": 0.23, "Vzz_axis": "at 36° to its shortest bond (to Se)", "isotope": "63Cu", "quadrupole_coupling_size_MHz": 18.4, "highest_NQR_line_MHz": 9.27}, "Se1": {"Vzz_1e21_V_per_m2": -47.2, "asymmetry": 0.52}, "Se2": {"Vzz_1e21_V_per_m2": -46.3, "asymmetry": 0.57}, "Br": {"Vzz_1e21_V_per_m2": -14.1, "asymmetry": 0.79, "isotope": "79Br", "quadrupole_coupling_size_MHz": 105, "highest_NQR_line_MHz": 57.6}}}, "ground_state": {"method": "r²SCAN+rVV10", "program": "dft", "energy_above_hull_meV_per_atom": 0, "magnetic_order": "none"}, "notes_on_the_results": {"notes": ["By Löwdin's projections, Cu's d orbitals hold 9.77 electrons, and dxy + dx²−y² − (dxz + dyz)/2 − dz² is +0.04, with z along the axis of Vzz. These counts move charge from anions to cations, so they compare only between sites with like neighbours, and to about 0.03 electron. A positive imbalance makes Vzz more positive, but uneven p orbitals, which aren't counted, often outweigh it."]}, "run_times": {"this_property": ["r²SCAN+rVV10 single point with electric field gradients (16 atoms, 96 k-points): 16 s on 16 vCPUs (AMD EPYC).", "r²SCAN+rVV10 single point (16 atoms, 96 k-points): 19 s on 16 vCPUs (AMD EPYC).", "Together these used 9.3 vCPU-minutes."]}}